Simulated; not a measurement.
{"formula": "FeSb2Se4", "space_group": "C2/m", "property": "one free layer's structure and bands, and the energy to peel it off the crystal", "method": {"name": "r²SCAN+rVV10, with HSE06 for the gap that is marked so", "program": "dft", "known_error": "Layers with moments or a Hubbard U are all but untested against measurement, and in our tests of r²SCAN+rVV10 on others its exfoliation energies lay within the wide scatter of measurements for three crystals and 35% under the one measurement for a fourth, the gaps of 11 monolayers were on average a fifth narrower than tunnelling spectra give on a substrate (which itself narrows them), and the ionisation energies of three dichalcogenides were within 0.15 eV of the usual values on a substrate, so that with the narrow gaps their affinities came out 0.4 to 0.6 eV too large, while wide-gap BN's ionisation energy was 1.5 eV too small. Those tests were all without HSE06."}, "notes": ["The gap is called direct or indirect in the zone of the layer's magnetic cell.", "Here k is in the reciprocal vectors of the layer's cell.", "The layer's other figures leave out spin–orbit coupling.", "The free layer keeps the order of spins that it has within the crystal, and no other was tried.", "The layer was relaxed with about 14 Å of vacuum between its images, keeping its symmetry, and wasn't tested for distortions or unstable vibrations. Its cell is converged to about 0.3% by its stress, with any steps made between relaxations in fixed cells.", "The space group and the ground state are the bulk crystal's, as are the sizes of the errors in the later notes, though their warnings about the method hold for the layer too.", "The remaining notes are on the crystal's structure and ground state.", "Without a U, the gap in r²SCAN+rVV10 of a compound with moments on an open d shell can be several times too narrow.", "r²SCAN+rVV10 can choose the wrong magnetic order, or give one to a crystal that really has none."], "caution": "Some of these results are doubtful; see the notes after them.", "values": {"exfoliation_energy_meV_per_Å2": 25.2, "exfoliation_energy_meV_per_atom": 92, "layer_band_gap_eV": 0.64, "layer_gap_is_direct": false, "layer_least_direct_gap_eV": 0.95, "layer_valence_top_at": "a point near k = (0.25, 0.5)", "layer_conduction_bottom_at": "Γ", "layer_band_gap_hse06_eV": 1.83, "layer_band_gap_with_spin_orbit_eV": 0.62, "layer_ionisation_energy_eV": 4.5, "layer_electron_affinity_eV": 3.85, "layer_magnetic_order": "antiferromagnetic", "layer_thickness_between_outermost_nuclei_Å": 4.87, "layer_strain_when_freed_percent": {"least": -0.9, "greatest": -0.8}, "layer_spacing_in_the_crystal_Å": 6.92, "shortest_contact_between_layers_Å": 3.21}, "structure": {"free_layer": {"layer_group_in_its_standard_setting": "c2/m11", "cell": {"a": 3.95, "b": 12.746, "gamma": 90.0}, "columns": ["element", "x", "y", "height_Å", "moment_within_its_sphere_μB"], "atoms": [["Fe", 0.0, 0.0, 0.0, 3.39], ["Fe", 0.5, 0.5, 0.0, -3.39], ["Sb", 0.0, 0.2979, -1.834, 0.0], ["Sb", 0.5, 0.7979, -1.834, 0.0], ["Sb", 0.0, 0.7021, 1.834, 0.0], ["Sb", 0.5, 0.2021, 1.834, 0.0], ["Se", 0.0, 0.9358, -2.437, 0.01], ["Se", 0.5, 0.4358, -2.437, -0.01], ["Se", 0.0, 0.6334, -0.586, -0.03], ["Se", 0.5, 0.1334, -0.586, 0.03], ["Se", 0.0, 0.3666, 0.586, -0.03], ["Se", 0.5, 0.8666, 0.586, 0.03], ["Se", 0.0, 0.0642, 2.437, 0.01], ["Se", 0.5, 0.5642, 2.437, -0.01]], "relaxed_in": "r²SCAN+rVV10"}, "bulk_crystal": {"cell": {"a": 12.862, "b": 3.981, "c": 15.284, "beta": 115.06}, "sites": [["Fe", "2a", 0, 0, 0], ["Fe", "2d", 0, 0.5, 0.5], ["Sb", "4i", 0.1472, 0, 0.3767], ["Sb", "4i", 0.2225, 0, 0.8689], ["Se", "4i", 0.153, 0, 0.5512], ["Se", "4i", 0.1551, 0, 0.1693], ["Se", "4i", 0.3877, 0, 0.0438], ["Se", "4i", 0.4861, 0, 0.3264]], "relaxed_in": "r²SCAN+rVV10", "starting_structure": "a calculated one from the Open Quantum Materials Database"}}, "ground_state": {"method": "r²SCAN+rVV10", "program": "dft", "energy_above_hull_meV_per_atom": 39, "magnetic_order": "antiferromagnetic"}, "notes_on_the_results": {"notes": ["Where the edges lie is less sure than the gap, since other valleys may come close.", "In HSE06, by the DFT code, at the same positions and without spin–orbit coupling, the layer's gap is 1.83 eV. The crystal's gap in HSE06 is 1.40 eV.", "In the DFT code's r²SCAN+rVV10, the layer's gap is 0.62 eV with spin–orbit coupling and 0.64 eV without. The run with the coupling was started with the spins along the layer's normal.", "The cell given is the layer's magnetic one, with 2 times the area of its chemical cell.", "Another pattern of opposed spins may be lower in the crystal.", "The shortest contact between the crystal's layers is Sb–Se, which may be partly a chemical bond, unlike those in the van der Waals crystals of our tests."]}, "run_times": {"this_property": ["r²SCAN+rVV10 single point, 12 runs (spin-polarised): from 13 s (14 atoms, 24 k-points, cell with vacuum) to 3.1 min (28 atoms, 72 k-points) on 16 vCPUs (AMD EPYC), summing to 14 min.", "r²SCAN+rVV10 relaxation in a fixed cell, 8 runs (14 atoms, 24 k-points, spin-polarised, cell with vacuum): from 21 s to 35 s (both of those: 5 steps) on 16 vCPUs (AMD EPYC), summing to 3.4 min.", "r²SCAN+rVV10 single point with band energies, 4 runs (14 atoms, 24 k-points, spin-polarised, cell with vacuum): from 40 s (bands at 25 k-points) to 52 s (bands at 56 k-points) on 16 vCPUs (AMD EPYC), summing to 3.0 min.", "HSE06 single point with band energies, 2 runs (spin-polarised): 58 s (14 atoms, 6 k-points, bands at 3 k-points, cell with vacuum) and 2.2 min (28 atoms, 15 k-points, bands at 6 k-points) on 32 vCPUs (AMD EPYC).", "r²SCAN+rVV10+SOC single point with band energies (14 atoms, 16 k-points, bands at 15 k-points, cell with vacuum): 15 min on 16 vCPUs (Intel Xeon).", "Together these used 11 vCPU-hours."]}}